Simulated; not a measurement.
{"series": "the reactions of one O vacancy (at O134, a vacancy of O) in a stack of amorphous Al₂O₃ on amorphous InGaZnO₄, by the reagent", "what_changes": "the reagent", "about": "These values are gathered from the members' own records, and the series may have further members that aren't given here. A pair of members is compared in the methods that have both. The methods disagree on it if two put it in opposite orders, each by more than any stated margin, and it's otherwise too close to tell if one is within that margin. Signs are counted likewise. A percentage is null where the mean size is within the margin. Agreement between methods doesn't show that they're right.", "quantities": [{"quantity": "the barrier from the start, in eV", "methods_and_checks": ["Plane-wave PAW DFT, with waves that fade out about a cutoff of 510 eV and end at 561, the one k-point (¼, ¼, ¼) and 0.01 eV of Gaussian smearing. A learned potential proposed each route, and r²SCAN and HSE06 each relaxed its ends and its elastic band, unless a member's note says otherwise. The other hybrids are single points on HSE06's path, and the other functionals on r²SCAN's. Each member has its own lowest route, so the partner atoms can differ, as well as what the series changes. A route has a start and an end. Each is this route's own local minimum, with the reactants or the products side by side, and their lowest form can lie well under it. Against 10 measured activation energies of H₂'s reaction with dangling bonds and of the H's loss, with zero-point terms, HSE06 was 0.35 eV off on average (16% of their size). That missed our marks, but beat predicting no change between like cases. The others' mean misses were: HISS 0.36 eV (17%), r²SCAN 0.39 eV (18%). At the Si and Ge of a channel, its barriers counted from H₂ in the gas were on average 0.33 eV too low (21%), and its energies to free an H atom 0.48 eV too high (18%). Some of the measured barriers count from H₂ dissolved in the oxide, which could move that first error by 0.1 eV (6%) either way. Those are all in Si, SiGe, SiC or SiO₂, and no other material's, passivant's or step's energy was checked."], "members": [{"member": "H that leaves", "note": "The step is H in the O vacancy → the vacancy + H on a nearby anion, in a cell of charge +1. In HSE06 and r²SCAN an atom over 5 Å away moves by over 0.4 Å between the ends, so the energies may include a change in the stack itself. In r²SCAN another route's end, with the products placed otherwise, lies 0.07 eV under this one's, so the barrier from there is that much higher. The two paths differ in whether Al156–O210 and Zn47–O268 change, so some of the functionals' spread may come from that.", "HSE06": 1.56, "HISS": 1.6, "r²SCAN": 1.58}, {"member": "a proton that strips its H", "note": "The step is H in the O vacancy + H on a nearby anion → the vacancy + H₂, in a cell of charge +2.", "HSE06": 1.43, "HISS": 1.45, "r²SCAN": 1.33}], "agreement": {"margin": 0.05, "all methods": {"on_each_member's_sign": {"agree": 2, "disagree": 0}, "on_each_pair's_order": {"agree": 1, "disagree": 0}}, "HISS against HSE06": {"on_each_member's_sign": {"agree": 2, "disagree": 0}, "on_each_pair's_order": {"agree": 1, "disagree": 0}, "mean_difference": 0.03, "mean_absolute_difference_as_percent_of_the_mean_size": 2.0, "mean_absolute_difference_in_changes_between_members_as_percent_of_their_mean_size": 15.4}, "r²SCAN against HSE06": {"on_each_member's_sign": {"agree": 2, "disagree": 0}, "on_each_pair's_order": {"agree": 1, "disagree": 0}, "mean_difference": -0.04, "mean_absolute_difference_as_percent_of_the_mean_size": 4.0, "mean_absolute_difference_in_changes_between_members_as_percent_of_their_mean_size": 92.3}}}, {"quantity": "the reverse barrier, in eV", "methods_and_checks": [{"for": ["H₂"], "about": "Plane-wave PAW DFT, with waves that fade out about a cutoff of 510 eV and end at 561, the one k-point (¼, ¼, ¼) and 0.01 eV of Gaussian smearing. A learned potential proposed each route, and r²SCAN and HSE06 each relaxed its ends and its elastic band, unless a member's note says otherwise. The other hybrids are single points on HSE06's path, and the other functionals on r²SCAN's. Each member has its own lowest route, so the partner atoms can differ, as well as what the series changes. A route has a start and an end. Each is this route's own local minimum, with the reactants or the products side by side, and their lowest form can lie well under it. A site alone was relaxed once from the clean stack's structure, with no search for lower forms. Against 10 measured activation energies of H₂'s reaction with dangling bonds and of the H's loss, with zero-point terms, HSE06 was 0.35 eV off on average (16% of their size). That missed our marks, but beat predicting no change between like cases. The others' mean misses were: HISS 0.36 eV (17%), r²SCAN 0.39 eV (18%). At the Si and Ge of a channel, its barriers counted from H₂ in the gas were on average 0.33 eV too low (21%), and its energies to free an H atom 0.48 eV too high (18%). Some of the measured barriers count from H₂ dissolved in the oxide, which could move that first error by 0.1 eV (6%) either way. Those are all in Si, SiGe, SiC or SiO₂, and no other material's, passivant's or step's energy was checked."}, {"for": ["a proton that strips its H"], "about": "Plane-wave PAW DFT, with waves that fade out about a cutoff of 510 eV and end at 561, the one k-point (¼, ¼, ¼) and 0.01 eV of Gaussian smearing. A learned potential proposed each route, and r²SCAN and HSE06 each relaxed its ends and its elastic band, unless a member's note says otherwise. The other hybrids are single points on HSE06's path, and the other functionals on r²SCAN's. Each member has its own lowest route, so the partner atoms can differ, as well as what the series changes. A route has a start and an end. Each is this route's own local minimum, with the reactants or the products side by side, and their lowest form can lie well under it. Against 10 measured activation energies of H₂'s reaction with dangling bonds and of the H's loss, with zero-point terms, HSE06 was 0.35 eV off on average (16% of their size). That missed our marks, but beat predicting no change between like cases. The others' mean misses were: HISS 0.36 eV (17%), r²SCAN 0.39 eV (18%). At the Si and Ge of a channel, its barriers counted from H₂ in the gas were on average 0.33 eV too low (21%), and its energies to free an H atom 0.48 eV too high (18%). Some of the measured barriers count from H₂ dissolved in the oxide, which could move that first error by 0.1 eV (6%) either way. Those are all in Si, SiGe, SiC or SiO₂, and no other material's, passivant's or step's energy was checked."}], "members": [{"member": "H₂", "note": "The step is the O vacancy + H₂ → 2 H on its cations. In HSE06 the program warned that an end may lie above its minimum, which would make the barrier from it too low. In HSE06 and r²SCAN an atom over 5 Å away moves by over 0.4 Å between the ends, so the energies may include a change in the stack itself. The two paths differ in whether In22–O65, In25–O117, Zn43–O85, Zn44–O104, Zn53–O102, Ga6–O258, In39–O102, Zn44–O264 and Zn53–O129 change, so some of the functionals' spread may come from that. ", "HSE06": 0.88, "HISS": 0.88, "r²SCAN": 0.92, "r²SCAN+rVV10": 0.92, "RPBE": 1.23}, {"member": "a proton that strips its H", "note": "The step is H in the O vacancy + H on a nearby anion → the vacancy + H₂, in a cell of charge +2.", "HSE06": 0.66, "HISS": 0.78, "r²SCAN": 0.64}], "agreement": {"margin": 0.05, "all methods": {"on_each_member's_sign": {"agree": 2, "disagree": 0}, "on_each_pair's_order": {"agree": 1, "disagree": 0}}, "HISS against HSE06": {"on_each_member's_sign": {"agree": 2, "disagree": 0}, "on_each_pair's_order": {"agree": 1, "disagree": 0}, "mean_difference": 0.06, "mean_absolute_difference_as_percent_of_the_mean_size": 7.8, "mean_absolute_difference_in_changes_between_members_as_percent_of_their_mean_size": 54.5}, "r²SCAN against HSE06": {"on_each_member's_sign": {"agree": 2, "disagree": 0}, "on_each_pair's_order": {"agree": 1, "disagree": 0}, "mean_difference": 0.01, "mean_absolute_difference_as_percent_of_the_mean_size": 3.9, "mean_absolute_difference_in_changes_between_members_as_percent_of_their_mean_size": 27.3}}}]}